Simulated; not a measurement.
{"formula": "Zr3MoCo8", "space_group": "R3m", "property": "magnetic ground state among collinear orders", "method": {"name": "r²SCAN", "program": "dft", "known_error": "On metals of V to Ni other than oxides and halides in our tests, it told rightly whether a magnet has a net moment or is an antiferromagnet in 82 of 96, made strong magnets' net moments 14% too large on average, and gave moments to 13 of 22 that have no magnetic order. Its competing phases and elements may have used any of our builds. Put on one zero, their energies agreed within 0.13 meV per atom in nine of ten, but about one magnetic run in fifty ended in another state."}, "notes": ["The moments are spins alone, and a site's is that within a sphere whose radius is about 0.4 of its atom's shortest bond.", "A label such as Zr1 counts that element's sites, in the structure's order.", "Moments that are too large can reverse the polarisation's sign, as they do in iron.", "r²SCAN puts the magnetic metals Cr, Fe and Co too low in energy beside many of their compounds, so one that has been made can seem unstable, most of all where that element is among its competing phases.", "In our tests r²SCAN made most magnetic metals' net moments too large, a few by over half. A weak moment can be several times too large, and even a large one may not be real."], "caution": "Some of these results are doubtful; see the notes after them.", "values": {"magnetic_order": "ferromagnetic", "kind_of_order_is_decided_in_this_method": true, "net_moment_μB_per_formula_unit": 11.56, "magnetisation_T": 0.82, "site_moments_μB": {"Zr1": -0.18, "Zr2": -0.41, "Zr3": -0.27, "Mo": 1.19, "Co1": 1.75, "Co2": 1.46, "Co3": 1.59, "Co4": 1.54}, "spin_polarisation_at_fermi_level_percent": -7, "list_of_orders": [{"order": "parallel spins", "energy_meV_per_magnetic_atom": 0}, {"order": "spins opposed in none of the Co1–Co3 pairs at 2.43 Å, none of the Co1–Co4 pairs at 2.44 Å, all of the Co2–Co4 pairs at 2.44 Å and none of the Co2–Co3 pairs at 2.44 Å", "energy_meV_per_magnetic_atom": 28}, {"order": "spins opposed in none of the Co1–Co3 pairs at 2.43 Å, none of the Co1–Co4 pairs at 2.44 Å, none of the Co2–Co4 pairs at 2.44 Å and all of the Co2–Co3 pairs at 2.44 Å", "energy_meV_per_magnetic_atom": 32}]}, "structure": {"cell": {"a": 4.868, "c": 23.891}, "sites": [["Zr", "3a", 0, 0, 0], ["Zr", "3a", 0, 0, 0.1281], ["Zr", "3a", 0, 0, 0.5106], ["Mo", "3a", 0, 0, 0.6312], ["Co", "3a", 0, 0, 0.317], ["Co", "3a", 0, 0, 0.817], ["Co", "9b", 0.1668, 0.8332, 0.9005], ["Co", "9b", 0.1675, 0.8325, 0.4001]], "relaxed_in": "r²SCAN", "starting_structure": "a calculated one from the Alexandria database"}, "ground_state": {"method": "r²SCAN", "program": "dft", "energy_above_hull_meV_per_atom": 75}, "notes_on_the_results": {"notes": ["By their coarse meshes of k-points, the list's energies can be several meV off.", "The polarisation is averaged over about 0.1 eV, and is negative since it favours the minority spin.", "The opposed moments on Zr are too small to count in the order's name, and over 0.5 μB they would make it ferrimagnetic.", "This is the lowest state found from 36 collinear starts. The list's distances and energies, per Mo or Co atom, are from rougher runs with fewer k-points, on the structure relaxed from parallel spins. With the two compared states relaxed and with the full k-points, the best other state lies 23 meV per Mo or Co atom higher. The list leaves out further states, from +46 up."]}}